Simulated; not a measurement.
{"material": "amorphous Sc₀.₈Ta₀.₂O₁.₇ on Ge", "family": "amorphous insulators on silicon, germanium and other cubic channels", "design": {"channel": "Ge", "host": "Sc", "guest": "Ta", "share": 0.2, "nitrogen": 0}, "what": "one periodic stack of amorphous Sc₀.₈Ta₀.₂O₁.₇ and Ge(001), with two interfaces", "formula": "Sc37Ta9Ge88O94", "method": "A stack is periodic, with two abrupt interfaces on Ge(001), and has no native oxide, interlayer, hydrogen or fixed charge. The insulator has just enough extra anions to take the electrons of the faces' cut bonds. The insulator was melted and quenched between the faces by the learned potential PET-MAD, with every mass set to 25 u, under restraints that keep the channel whole, its back bonds free of anions, the anions apart and the film unpolarised. Then r²SCAN relaxed it for up to about eight steps at one k-point, with the channel's inner planes held, and lined up the two sides by the potentials at their atoms. The insulator's edges are medians over 6 cells of the glass alone, which PET-MAD quenched and r²SCAN relaxed. They are from PBE0 with 1/ε∞ of exact exchange, in one snapshot of PET-MAD's zero-point and 300 K vibrations. The channel's edges are HSE06's at r²SCAN's lattice, with the valence edge raised as spin–orbit coupling raises r²SCAN's. The code is our DFT code, but for the channel's lattice and spin–orbit shift and the glass's ε∞, which are VASP's.", "check_against_measurements": {"summary": "This method failed its check, against internal photoemission from one group on 12 channels and photoemission from seven groups on silicon. Between channels, a change in the insulator's conduction edge over the channel's valence edge was 0.68 eV off (root mean square), where 0.5 was allowed and predicting no change gives 0.70. A change of insulator was 0.69 eV off for electrons, against 0.64, and 0.87 for holes, against 0.92. Without silica, both were about twice as far off as predicting no change. Against internal photoemission, the conduction edges of insulators other than silica lay 0.5 eV too low on silicon, on average, and 0.5 eV too high on germanium. Barriers for holes were 0.7 eV too high on average, and Al₂O₃'s and HfO₂'s on silicon 0.9 to 2.3 eV too high. Nine of the alloy channels weren't compared, SiGe among them. The channel's gap, which the barrier for electrons subtracts, is unchecked, as are the density, the permittivity and the bonds.", "properties": {}}, "caveats": ["The potential feels no long-range field, and it sets where the ions near the interface end up, and so the interface's dipole. Melting eight pairs again in r²SCAN moved their mean barriers by up to 0.7 eV, and the standard errors leave that out.", "A stack has a gap if r²SCAN gives it over 0.3 eV at its one k-point. The others are averaged in, and the mean is unsound if they are the majority.", "By our own rule, a cell is partly crystallised if its cations' strongest Bragg peak is over half a perfect crystal's. Glassy ones have 0.15 to 0.4 of it, and some lie between.", "The hybrid's gaps of these glasses can miss those of real films by about 2 eV either way. Silica's is 9.9 eV against a measured 8.9 (Afanas'ev and Stesmans, 2000)."], "this_stack": {"electron_barrier_ev": 2.912, "hole_barrier_ev": 2.246, "r2scan_gap_at_one_k_point_ev": 0.058}, "mean_of_all_stacks": {"electron_barrier_ev": 2.511, "hole_barrier_ev": 2.648, "percent_with_a_gap": 90.0}, "partly_crystallised": false, "strongest_bragg_peak_of_the_cations": 0.212, "mean_atom_of_the_channel_faces": {"bonds_to_insulator_anions": 1.875, "bonds_to_insulator_cations": 0.0, "bonds_along_the_face": 0.125, "share_with_under_four_bonds": 0.062}, "largest_force_left_ev_angstrom": 0.13, "quench_ps": 14.1, "structure_from_learned_potential": {"lattice_angstrom": [[11.361, 0.0, 0.0], [0.0, 11.361, 0.0], [0.0, 0.0, 31.793]], "sites_fractional": [["Ge", 0.9659, 0.9841, 0.4482], ["Ge", 0.267, 0.2365, 0.4526], ["Ge", 0.0826, 0.5035, 0.4633], ["Ge", 0.2152, 0.7454, 0.439], ["Ge", 0.5344, 0.0133, 0.434], ["Ge", 0.7224, 0.228, 0.4562], ["Ge", 0.4493, 0.4687, 0.4577], ["Ge", 0.8294, 0.8126, 0.4481], ["Ge", 0.1371, 0.3637, 0.4066], ["Ge", 0.3837, 0.1295, 0.4], ["Ge", 0.1207, 0.9015, 0.4005], ["Ge", 0.3675, 0.6187, 0.4047], ["Ge", 0.6218, 0.3843, 0.4127], ["Ge", 0.8676, 0.1338, 0.4058], ["Ge", 0.6528, 0.8637, 0.4008], ["Ge", 0.91, 0.6489, 0.4061], ["Ge", 0.9993, 0.2517, 0.3608], ["Ge", 0.2569, 0.0087, 0.3567], ["Ge", 0.011, 0.7656, 0.3543], ["Ge", 0.2482, 0.4965, 0.3582], ["Ge", 0.5085, 0.262, 0.3593], ["Ge", 0.7569, 0.0049, 0.3565], ["Ge", 0.5022, 0.7459, 0.3604], ["Ge", 0.7582, 0.507, 0.3643], ["Ge", 0.125, 0.125, 0.3127], ["Ge", 0.375, 0.375, 0.3127], ["Ge", 0.125, 0.625, 0.3127], ["Ge", 0.375, 0.875, 0.3127], ["Ge", 0.625, 0.125, 0.3127], ["Ge", 0.875, 0.375, 0.3127], ["Ge", 0.625, 0.625, 0.3127], ["Ge", 0.875, 0.875, 0.3127], ["Ge", 0.0, 0.0, 0.268], ["Ge", 0.25, 0.25, 0.268], ["Ge", 0.0, 0.5, 0.268], ["Ge", 0.25, 0.75, 0.268], ["Ge", 0.5, 0.0, 0.268], ["Ge", 0.75, 0.25, 0.268], ["Ge", 0.5, 0.5, 0.268], ["Ge", 0.75, 0.75, 0.268], ["Ge", 0.125, 0.375, 0.2233], ["Ge", 0.375, 0.125, 0.2233], ["Ge", 0.125, 0.875, 0.2233], ["Ge", 0.375, 0.625, 0.2233], ["Ge", 0.625, 0.375, 0.2233], ["Ge", 0.875, 0.125, 0.2233], ["Ge", 0.625, 0.875, 0.2233], ["Ge", 0.875, 0.625, 0.2233], ["Ge", 0.0, 0.25, 0.1787], ["Ge", 0.25, 0.0, 0.1787], ["Ge", 0.0, 0.75, 0.1787], ["Ge", 0.25, 0.5, 0.1787], ["Ge", 0.5, 0.25, 0.1787], ["Ge", 0.75, 0.0, 0.1787], ["Ge", 0.5, 0.75, 0.1787], ["Ge", 0.75, 0.5, 0.1787], ["Ge", 0.125, 0.125, 0.134], ["Ge", 0.375, 0.375, 0.134], ["Ge", 0.125, 0.625, 0.134], ["Ge", 0.375, 0.875, 0.134], ["Ge", 0.625, 0.125, 0.134], ["Ge", 0.875, 0.375, 0.134], ["Ge", 0.625, 0.625, 0.134], ["Ge", 0.875, 0.875, 0.134], ["Ge", 0.9895, 0.0112, 0.0912], ["Ge", 0.2469, 0.2536, 0.0893], ["Ge", 0.0006, 0.496, 0.085], ["Ge", 0.2476, 0.7487, 0.091], ["Ge", 0.5069, 0.9996, 0.0879], ["Ge", 0.7523, 0.2489, 0.0867], ["Ge", 0.4958, 0.5085, 0.0895], ["Ge", 0.7449, 0.7478, 0.0846], ["Ge", 0.1186, 0.3575, 0.0386], ["Ge", 0.3792, 0.1311, 0.0483], ["Ge", 0.1176, 0.8812, 0.0545], ["Ge", 0.3647, 0.6266, 0.044], ["Ge", 0.6209, 0.3828, 0.0473], ["Ge", 0.8907, 0.1383, 0.0382], ["Ge", 0.6273, 0.8836, 0.0367], ["Ge", 0.8657, 0.6133, 0.0381], ["Ge", 0.0478, 0.2029, 0.9795], ["Ge", 0.2488, 0.9987, 0.0117], ["Ge", 0.985, 0.7753, 0.0086], ["Ge", 0.2699, 0.4724, 0.9983], ["Ge", 0.4855, 0.2711, 0.0033], ["Ge", 0.7895, 0.9884, 0.9907], ["Ge", 0.4501, 0.7899, 0.0018], ["Ge", 0.752, 0.4568, 0.991], ["Ta", 0.7736, 0.202, 0.8314], ["O", 0.1612, 0.0878, 0.9782], ["O", 0.4081, 0.5367, 0.677], ["O", 0.0398, 0.5514, 0.8942], ["O", 0.3604, 0.7453, 0.6387], ["O", 0.1908, 0.5075, 0.5041], ["O", 0.1174, 0.0238, 0.8565], ["Sc", 0.1914, 0.1036, 0.7128], ["O", 0.5406, 0.386, 0.8448], ["O", 0.8554, 0.616, 0.6626], ["Ta", 0.5688, 0.7631, 0.9037], ["O", 0.7395, 0.5179, 0.745], ["Sc", 0.5798, 0.3145, 0.6201], ["O", 0.7026, 0.2966, 0.7912], ["O", 0.329, 0.0019, 0.73], ["O", 0.9417, 0.8393, 0.6608], ["Sc", 0.2677, 0.589, 0.6322], ["O", 0.1975, 0.1607, 0.4924], ["O", 0.7058, 0.8159, 0.9252], ["O", 0.0306, 0.9095, 0.5844], ["O", 0.0781, 0.6438, 0.4356], ["Sc", 0.9815, 0.413, 0.8591], ["Sc", 0.4649, 0.1195, 0.7117], ["Sc", 0.371, 0.3996, 0.5552], ["O", 0.2596, 0.741, 0.8085], ["Ta", 0.4592, 0.3081, 0.8027], ["Sc", 0.7284, 0.235, 0.94], ["O", 0.5654, 0.2574, 0.6858], ["Sc", 0.6772, 0.4727, 0.8752], ["O", 0.8405, 0.0475, 0.8253], ["Sc", 0.3184, 0.8675, 0.6797], ["O", 0.8719, 0.7324, 0.58], ["O", 0.238, 0.7699, 0.4918], ["O", 0.6821, 0.5935, 0.5186], ["O", 0.5451, 0.4114, 0.5705], ["O", 0.8879, 0.4741, 0.5718], ["O", 0.5998, 0.6298, 0.8734], ["Ta", 0.1432, 0.6612, 0.9222], ["Sc", 0.7338, 0.9557, 0.8794], ["Ta", 0.6427, 0.3867, 0.7142], ["O", 0.1586, 0.1615, 0.7733], ["Sc", 0.8642, 0.919, 0.5531], ["Sc", 0.8042, 0.6694, 0.7215], ["Sc", 0.0333, 0.7472, 0.6066], ["O", 0.3112, 0.9733, 0.8214], ["O", 0.2062, 0.3916, 0.5835], ["O", 0.0243, 0.2873, 0.5415], ["O", 0.505, 0.4032, 0.7501], ["Sc", 0.9855, 0.0186, 0.6344], ["O", 0.5499, 0.9026, 0.8721], ["Sc", 0.3285, 0.4253, 0.7156], ["Sc", 0.0565, 0.5209, 0.6914], ["O", 0.5007, 0.1632, 0.7741], ["Sc", 0.8576, 0.3985, 0.7706], ["O", 0.7702, 0.9341, 0.6134], ["O", 0.3898, 0.2762, 0.6095], ["O", 0.9768, 0.0114, 0.503], ["O", 0.9215, 0.287, 0.8146], ["O", 0.7877, 0.2928, 0.8826], ["Sc", 0.5547, 0.5916, 0.5582], ["Ta", 0.2064, 0.1368, 0.8297], ["Sc", 0.8407, 0.6175, 0.5293], ["O", 0.4323, 0.5367, 0.507], ["O", 0.5203, 0.9115, 0.7845], ["O", 0.1168, 0.6732, 0.6597], ["O", 0.9922, 0.6715, 0.7321], ["O", 0.6074, 0.0149, 0.6965], ["Sc", 0.5098, 0.6747, 0.6644], ["O", 0.458, 0.7504, 0.5427], ["Sc", 0.0664, 0.4569, 0.5531], ["O", 0.453, 0.7939, 0.7152], ["O", 0.8335, 0.519, 0.8497], ["O", 0.9228, 0.1066, 0.5786], ["Sc", 0.4854, 0.0329, 0.827], ["O", 0.4806, 0.7265, 0.9524], ["Sc", 0.7044, 0.0683, 0.6452], ["O", 0.1456, 0.9451, 0.6734], ["O", 0.2027, 0.4409, 0.6663], ["Sc", 0.0866, 0.1235, 0.5411], ["Sc", 0.9266, 0.6879, 0.8593], ["Sc", 0.3513, 0.8555, 0.7716], ["O", 0.9003, 0.8807, 0.9805], ["O", 0.0035, 0.3663, 0.734], ["O", 0.3729, 0.1888, 0.8401], ["O", 0.8224, 0.3162, 0.9848], ["O", 0.3696, 0.3373, 0.4789], ["O", 0.2617, 0.7438, 0.8955], ["Sc", 0.8552, 0.2696, 0.5597], ["Sc", 0.1739, 0.8464, 0.8517], ["O", 0.3708, 0.5592, 0.5815], ["Ta", 0.0565, 0.823, 0.7054], ["O", 0.0402, 0.7785, 0.8956], ["O", 0.4669, 0.9176, 0.4717], ["O", 0.3826, 0.373, 0.9822], ["O", 0.8515, 0.7869, 0.5022], ["Sc", 0.1347, 0.6527, 0.7785], ["O", 0.6163, 0.113, 0.466], ["O", 0.6948, 0.4608, 0.9391], ["O", 0.3073, 0.2367, 0.6979], ["O", 0.5705, 0.2163, 0.9624], ["O", 0.2108, 0.7835, 0.7295], ["O", 0.7694, 0.0543, 0.9393], ["O", 0.7579, 0.2962, 0.6147], ["O", 0.3441, 0.897, 0.985], ["O", 0.2247, 0.129, 0.59], ["O", 0.9675, 0.4043, 0.6516], ["Sc", 0.2099, 0.2866, 0.634], ["O", 0.7751, 0.8175, 0.7581], ["O", 0.788, 0.307, 0.7179], ["O", 0.816, 0.8238, 0.8501], ["O", 0.8616, 0.1034, 0.6691], ["O", 0.1882, 0.5122, 0.7427], ["O", 0.0426, 0.499, 0.8085], ["O", 0.0064, 0.9294, 0.7455], ["O", 0.1445, 0.6365, 0.5755], ["Sc", 0.2845, 0.6503, 0.5333], ["O", 0.9617, 0.5159, 0.4963], ["Sc", 0.892, 0.892, 0.7959], ["O", 0.3834, 0.0247, 0.6518], ["Sc", 0.764, 0.7605, 0.6315], ["Sc", 0.9349, 0.2594, 0.684], ["Ta", 0.3928, 0.1052, 0.6019], ["O", 0.2318, 0.5359, 0.9504], ["O", 0.7714, 0.2581, 0.5061], ["Sc", 0.8182, 0.4701, 0.629], ["Ta", 0.5152, 0.8952, 0.5275], ["O", 0.6714, 0.9176, 0.5351], ["O", 0.5647, 0.1341, 0.6083], ["O", 0.6416, 0.1118, 0.8549], ["O", 0.4194, 0.006, 0.5551], ["O", 0.6211, 0.6701, 0.6111], ["O", 0.0936, 0.7128, 0.9765], ["O", 0.1369, 0.2836, 0.8452], ["O", 0.0865, 0.1753, 0.6652], ["Sc", 0.6136, 0.8706, 0.7324], ["O", 0.647, 0.464, 0.6629], ["Sc", 0.1295, 0.3629, 0.7816], ["O", 0.3111, 0.363, 0.7852], ["O", 0.0244, 0.7672, 0.8141], ["O", 0.6702, 0.746, 0.6887]]}, "structure_after_r2scan": {"lattice_angstrom": [[11.361, 0.0, 0.0], [0.0, 11.361, 0.0], [0.0, 0.0, 31.793]], "sites_fractional": [["Ge", 0.9626, 0.9785, 0.4483], ["Ge", 0.2646, 0.2296, 0.4505], ["Ge", 0.0728, 0.4917, 0.4618], ["Ge", 0.2045, 0.7339, 0.4374], ["Ge", 0.5302, 0.0077, 0.433], ["Ge", 0.7201, 0.2199, 0.4556], ["Ge", 0.4454, 0.4623, 0.4572], ["Ge", 0.8279, 0.8077, 0.4481], ["Ge", 0.1339, 0.357, 0.4056], ["Ge", 0.3827, 0.1255, 0.3986], ["Ge", 0.1191, 0.8982, 0.4006], ["Ge", 0.3647, 0.6146, 0.4043], ["Ge", 0.6216, 0.3801, 0.4124], ["Ge", 0.8667, 0.1289, 0.4047], ["Ge", 0.6509, 0.8593, 0.401], ["Ge", 0.9053, 0.6492, 0.4042], ["Ge", 0.9966, 0.248, 0.3597], ["Ge", 0.2543, 0.0053, 0.3563], ["Ge", 0.0103, 0.7651, 0.3537], ["Ge", 0.2457, 0.4928, 0.3582], ["Ge", 0.5076, 0.2605, 0.3589], ["Ge", 0.7539, 0.0013, 0.3565], ["Ge", 0.5005, 0.7435, 0.3606], ["Ge", 0.7575, 0.503, 0.364], ["Ge", 0.125, 0.125, 0.3127], ["Ge", 0.375, 0.375, 0.3127], ["Ge", 0.125, 0.625, 0.3127], ["Ge", 0.375, 0.875, 0.3127], ["Ge", 0.625, 0.125, 0.3127], ["Ge", 0.875, 0.375, 0.3127], ["Ge", 0.625, 0.625, 0.3127], ["Ge", 0.875, 0.875, 0.3127], ["Ge", 0.0, 0.0, 0.268], ["Ge", 0.25, 0.25, 0.268], ["Ge", 0.0, 0.5, 0.268], ["Ge", 0.25, 0.75, 0.268], ["Ge", 0.5, 0.0, 0.268], ["Ge", 0.75, 0.25, 0.268], ["Ge", 0.5, 0.5, 0.268], ["Ge", 0.75, 0.75, 0.268], ["Ge", 0.125, 0.375, 0.2233], ["Ge", 0.375, 0.125, 0.2233], ["Ge", 0.125, 0.875, 0.2233], ["Ge", 0.375, 0.625, 0.2233], ["Ge", 0.625, 0.375, 0.2233], ["Ge", 0.875, 0.125, 0.2233], ["Ge", 0.625, 0.875, 0.2233], ["Ge", 0.875, 0.625, 0.2233], ["Ge", 0.0, 0.25, 0.1787], ["Ge", 0.25, 0.0, 0.1787], ["Ge", 0.0, 0.75, 0.1787], ["Ge", 0.25, 0.5, 0.1787], ["Ge", 0.5, 0.25, 0.1787], ["Ge", 0.75, 0.0, 0.1787], ["Ge", 0.5, 0.75, 0.1787], ["Ge", 0.75, 0.5, 0.1787], ["Ge", 0.125, 0.125, 0.134], ["Ge", 0.375, 0.375, 0.134], ["Ge", 0.125, 0.625, 0.134], ["Ge", 0.375, 0.875, 0.134], ["Ge", 0.625, 0.125, 0.134], ["Ge", 0.875, 0.375, 0.134], ["Ge", 0.625, 0.625, 0.134], ["Ge", 0.875, 0.875, 0.134], ["Ge", 0.993, 0.0067, 0.0906], ["Ge", 0.2475, 0.253, 0.0896], ["Ge", 0.0004, 0.4949, 0.0854], ["Ge", 0.2456, 0.7488, 0.0923], ["Ge", 0.5081, 0.9972, 0.0888], ["Ge", 0.7535, 0.2471, 0.0872], ["Ge", 0.4974, 0.5061, 0.0908], ["Ge", 0.7462, 0.7447, 0.0849], ["Ge", 0.1179, 0.3568, 0.0389], ["Ge", 0.3784, 0.1269, 0.0491], ["Ge", 0.1164, 0.8746, 0.0516], ["Ge", 0.3633, 0.6242, 0.0474], ["Ge", 0.6181, 0.3765, 0.0482], ["Ge", 0.8891, 0.1335, 0.0382], ["Ge", 0.6245, 0.8771, 0.0373], ["Ge", 0.8652, 0.6092, 0.0377], ["Ge", 0.0477, 0.1986, 0.9836], ["Ge", 0.251, 0.9946, 0.0118], ["Ge", 0.9813, 0.7686, 0.0058], ["Ge", 0.2714, 0.4746, 0.001], ["Ge", 0.4807, 0.2685, 0.0042], ["Ge", 0.7833, 0.9811, 0.9934], ["Ge", 0.448, 0.781, 0.0049], ["Ge", 0.7465, 0.45, 0.9922], ["Ta", 0.7482, 0.1968, 0.8273], ["O", 0.1599, 0.0847, 0.9794], ["O", 0.4011, 0.5321, 0.6749], ["O", 0.0694, 0.5565, 0.8878], ["O", 0.3483, 0.7394, 0.6364], ["O", 0.1818, 0.499, 0.5017], ["O", 0.1361, 0.0393, 0.8652], ["Sc", 0.1848, 0.1027, 0.714], ["O", 0.5333, 0.3895, 0.8442], ["O", 0.8426, 0.6149, 0.6592], ["Ta", 0.4993, 0.7482, 0.9042], ["O", 0.7424, 0.5076, 0.7441], ["Sc", 0.5771, 0.3078, 0.6214], ["O", 0.6592, 0.2794, 0.7873], ["O", 0.3178, 0.9946, 0.7272], ["O", 0.9311, 0.8321, 0.6601], ["Sc", 0.2602, 0.5815, 0.6316], ["O", 0.1954, 0.1524, 0.4896], ["O", 0.6378, 0.8098, 0.9279], ["O", 0.0199, 0.8945, 0.5844], ["O", 0.0678, 0.6298, 0.4315], ["Sc", 0.9736, 0.4261, 0.858], ["Sc", 0.4579, 0.1112, 0.7113], ["Sc", 0.3675, 0.391, 0.5571], ["O", 0.2312, 0.7531, 0.8102], ["Ta", 0.4656, 0.3056, 0.8008], ["Sc", 0.7161, 0.2265, 0.9397], ["O", 0.5702, 0.2423, 0.6862], ["Sc", 0.6662, 0.4754, 0.8801], ["O", 0.8297, 0.0681, 0.8065], ["Sc", 0.3039, 0.8619, 0.6774], ["O", 0.8587, 0.7246, 0.5787], ["O", 0.218, 0.7571, 0.4902], ["O", 0.6736, 0.5856, 0.5178], ["O", 0.5396, 0.4074, 0.5721], ["O", 0.8853, 0.4667, 0.5711], ["O", 0.5602, 0.6235, 0.876], ["Ta", 0.1619, 0.6607, 0.9196], ["Sc", 0.6864, 0.9375, 0.8899], ["Ta", 0.6449, 0.3708, 0.7162], ["O", 0.1575, 0.1638, 0.7741], ["Sc", 0.8574, 0.9058, 0.5536], ["Sc", 0.7944, 0.6639, 0.7203], ["Sc", 0.0189, 0.7328, 0.6074], ["O", 0.3012, 0.9799, 0.8166], ["O", 0.2007, 0.3843, 0.5837], ["O", 0.0213, 0.2821, 0.5389], ["O", 0.5012, 0.4012, 0.7471], ["Sc", 0.9827, 0.0108, 0.6338], ["O", 0.5021, 0.8936, 0.872], ["Sc", 0.3256, 0.4232, 0.7157], ["Sc", 0.0571, 0.5133, 0.6922], ["O", 0.4814, 0.1509, 0.7727], ["Sc", 0.8726, 0.4014, 0.7676], ["O", 0.7617, 0.9292, 0.6108], ["O", 0.3864, 0.2689, 0.6101], ["O", 0.9741, 0.0052, 0.5023], ["O", 0.8849, 0.3053, 0.8189], ["O", 0.7463, 0.2863, 0.8819], ["Sc", 0.545, 0.5864, 0.5578], ["Ta", 0.209, 0.1478, 0.8314], ["Sc", 0.8328, 0.6069, 0.5287], ["O", 0.4246, 0.5257, 0.5065], ["O", 0.5049, 0.9008, 0.783], ["O", 0.1103, 0.6638, 0.6587], ["O", 0.9819, 0.6618, 0.7293], ["O", 0.5983, 0.0036, 0.6953], ["Sc", 0.4972, 0.6733, 0.6638], ["O", 0.4448, 0.741, 0.5387], ["Sc", 0.0621, 0.4505, 0.5528], ["O", 0.4385, 0.7885, 0.713], ["O", 0.8321, 0.5376, 0.8651], ["O", 0.9279, 0.1021, 0.5778], ["Sc", 0.4755, 0.0251, 0.8253], ["O", 0.46, 0.6938, 0.9598], ["Sc", 0.6972, 0.0604, 0.6458], ["O", 0.1325, 0.94, 0.673], ["O", 0.1995, 0.4332, 0.6666], ["Sc", 0.0851, 0.12, 0.5404], ["Sc", 0.9181, 0.7086, 0.8658], ["Sc", 0.3358, 0.8522, 0.769], ["O", 0.8872, 0.8695, 0.9788], ["O", 0.0125, 0.3515, 0.7328], ["O", 0.3721, 0.1923, 0.841], ["O", 0.8178, 0.3125, 0.9822], ["O", 0.3696, 0.3289, 0.4749], ["O", 0.3008, 0.746, 0.8979], ["Sc", 0.8541, 0.261, 0.5596], ["Sc", 0.2064, 0.8667, 0.8576], ["O", 0.362, 0.5528, 0.5799], ["Ta", 0.0442, 0.8174, 0.7052], ["O", 0.0727, 0.7852, 0.8898], ["O", 0.4568, 0.9134, 0.4694], ["O", 0.3782, 0.3713, 0.9841], ["O", 0.8503, 0.7759, 0.501], ["Sc", 0.1091, 0.6542, 0.7802], ["O", 0.611, 0.1089, 0.4643], ["O", 0.6791, 0.4638, 0.9427], ["O", 0.3037, 0.2303, 0.6969], ["O", 0.5575, 0.2121, 0.9618], ["O", 0.198, 0.7786, 0.7289], ["O", 0.7492, 0.0437, 0.9426], ["O", 0.755, 0.2884, 0.6132], ["O", 0.3464, 0.8919, 0.9853], ["O", 0.2221, 0.1242, 0.5877], ["O", 0.9595, 0.4006, 0.6533], ["Sc", 0.2085, 0.2775, 0.6347], ["O", 0.7579, 0.8073, 0.7582], ["O", 0.7927, 0.2939, 0.7216], ["O", 0.8091, 0.8487, 0.8578], ["O", 0.8575, 0.096, 0.667], ["O", 0.1835, 0.5141, 0.7438], ["O", 0.0173, 0.4906, 0.8022], ["O", 0.9912, 0.9164, 0.7464], ["O", 0.1328, 0.6254, 0.574], ["Sc", 0.2732, 0.6406, 0.5324], ["O", 0.9496, 0.5064, 0.493], ["Sc", 0.8686, 0.8903, 0.7956], ["O", 0.3765, 0.0144, 0.6494], ["Sc", 0.7502, 0.7546, 0.6304], ["Sc", 0.9316, 0.2507, 0.6838], ["Ta", 0.3904, 0.0974, 0.6007], ["O", 0.2391, 0.5412, 0.9524], ["O", 0.77, 0.2492, 0.5051], ["Sc", 0.8133, 0.463, 0.6289], ["Ta", 0.5061, 0.8854, 0.5249], ["O", 0.663, 0.9016, 0.5311], ["O", 0.5607, 0.1276, 0.6078], ["O", 0.6336, 0.0893, 0.8538], ["O", 0.4179, 0.9997, 0.5535], ["O", 0.606, 0.6676, 0.6102], ["O", 0.0775, 0.7056, 0.9685], ["O", 0.1286, 0.2939, 0.8428], ["O", 0.0834, 0.169, 0.6641], ["Sc", 0.6003, 0.8609, 0.7318], ["O", 0.6485, 0.4476, 0.6643], ["Sc", 0.1353, 0.3624, 0.7807], ["O", 0.3144, 0.3599, 0.783], ["O", 0.9749, 0.7443, 0.8105], ["O", 0.6589, 0.7389, 0.6877]]}, "definitions": "The barrier for holes is the channel's valence edge less the insulator's, and that for electrons is the insulator's conduction edge less the channel's. By our own rule, the glass's valence edge passes over one filled level for every 20 anions, which in oxides usually puts it 0.2 to 0.7 eV under the highest, and with nitrogen can put it further. Its conduction edge passes over up to as many empty levels that are spread over fewer than ten atoms.", "run_times": ["r²SCAN and HSE06 on the channel's crystal in our DFT code (8 atoms): 44 s on 16 vCPUs (Intel Xeon).", "melt, quench and vibrations of the glass with PET-MAD, 6 runs (108 atoms): 968 to 3,310 s each on 4 vCPUs (AMD EPYC, Intel Xeon).", "r²SCAN relaxation of the glass in our DFT code, 6 runs (108 atoms): 245 to 1,300 s each on 16 vCPUs (AMD EPYC, Intel Xeon).", "levels of the glass in our DFT code, once with HSE06 and twice with dielectric-dependent PBE0, 6 runs (108 atoms): 256 to 630 s each on 16 vCPUs (AMD EPYC, Intel Xeon).", "melt and quench of the insulator on the channel with PET-MAD, 10 runs (228 atoms): 744 to 1,160 s each on 16 vCPUs (Intel Xeon).", "r²SCAN relaxation of the stack in our DFT code, 10 runs (228 atoms): 250 to 627 s each on 16 vCPUs (Intel Xeon)."]}